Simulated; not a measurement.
{"formula": "Al11O15N", "space_group": "P1", "property": "point defect", "of": {"defect": "O on N's site"}, "method": {"name": "r²SCAN supercell at one k-point, searched from several starting structures in PBEsol, relaxed in VASP, given its energies by single points in our DFT code, corrected for its size, and set against HSE06's band edges", "program": "VASP 6.6.1 for the supercells' structures, with our DFT code for their energies, our DFT code for the band edges and the permittivity, and pydefect 0.10.1 for the correction", "known_error": "This sort of defect wasn't checked systematically, but donors' levels deeper than 0.1 eV were 0.4 eV from measured ones on average, and anion vacancies' 0.6 eV; formation energies were 0.5 eV off for Schottky and Frenkel pairs, nearly all in halides, and a like calculation of neutral oxygen vacancies was 0.8 eV off. All those tests but the oxygen vacancies' had VASP's energies for the supercells, and not our DFT code's. The cells weren't relaxed again in our DFT code, which would usually change the energies only slightly."}, "notes": ["Charges from +1 to −1 were calculated, in a supercell of 108 atoms whose images lie 11.1 Å apart. There, at one mean-value k-point, away from Γ, VASP relaxed eleven defect structures with PBEsol, and then, with r²SCAN, the best at each charge that the defect held. A relaxation stops, often at its first step in the second functional, once it is predicted to gain under 4 meV more in the first or 8 meV in the second, and that gain is counted. One that runs out of steps may have up to 50 meV left. The size correction (after Kumagai and Oba) uses a static permittivity of 8.5 to 9.1 by axis.", "But for a few atoms, the crystal's cell is nearly 2 copies of a smaller one. The smaller cell's bands and phonon branches are folded into this one's zone, so a gap may be direct, or a state or mode lie at Γ, only by that folding.", "The remaining notes are on the crystal's structure and ground state.", "The gap in r²SCAN is typically 20 to 30% too narrow, by our tests."], "caution": "Some of these results are doubtful; see the notes after them.", "structure": {"cell": {"a": 5.58, "b": 5.642, "c": 7.872, "alpha": 89.85, "beta": 88.84, "gamma": 89.77}, "sites": [["Al", "1a", 0, 0, 0], ["Al", "1a", 0.0009, 0.4875, 0.0002], ["Al", "1a", 0.0145, 0.2455, 0.6168], ["Al", "1a", 0.0311, 0.7396, 0.3555], ["Al", "1a", 0.2668, 0.2421, 0.2382], ["Al", "1a", 0.2721, 0.7498, 0.7372], ["Al", "1a", 0.5007, 0.745, 0.1191], ["Al", "1a", 0.5196, 0.236, 0.8568], ["Al", "1a", 0.5343, 0.002, 0.4844], ["Al", "1a", 0.5328, 0.4884, 0.4743], ["Al", "1a", 0.7596, 0.7499, 0.738], ["O", "1a", 0.0163, 0.9745, 0.7453], ["O", "1a", 0.0171, 0.5157, 0.7461], ["O", "1a", 0.035, 0.4869, 0.2278], ["O", "1a", 0.0365, 0.9951, 0.2283], ["O", "1a", 0.242, 0.7405, 0.978], ["O", "1a", 0.2484, 0.2436, 0.9927], ["O", "1a", 0.2812, 0.2465, 0.4818], ["O", "1a", 0.283, 0.7342, 0.4968], ["O", "1a", 0.497, 0.4889, 0.245], ["O", "1a", 0.4975, 0.9958, 0.2508], ["O", "1a", 0.5161, 0.5079, 0.7297], ["O", "1a", 0.7531, 0.2488, 0.4987], ["O", "1a", 0.7619, 0.7383, 0.4896], ["O", "1a", 0.7754, 0.7425, 0.9853], ["O", "1a", 0.7877, 0.2458, 0.972], ["N", "1a", 0.5149, 0.9737, 0.727]], "relaxed_in": "r²SCAN", "starting_structure": "a calculated one from the Materials Project"}, "values": {"host_band_gap_eV": 5.96, "stable_charges": [1, 0], "further_charges_may_be_stable": true, "transition_levels": [{"charges": "+1/0", "above_valence_band_eV": null, "below_conduction_band_eV": null}], "formation_energy_with_fermi_level_at_valence_band_top_eV": {"+1": -4.11, "0": null, "-1": 8.04}, "formation_energy_with_fermi_level_in_mid_gap_eV": -1.13, "growth_for_these_energies": {"favours_the_defect": "most", "chemical_potentials_from_elements_at_0_K_eV": {"O": -5.51, "N": -3.26}, "in_equilibrium_with": ["the phases into which the crystal would decompose, in its place", "elemental Al", "solid AlN from the Materials Project", "solid Al₂O₃ from the Materials Project"]}, "opposite_growth": {"chemical_potentials_from_elements_at_0_K_eV": {"O": -4.03, "N": -1.03}, "in_equilibrium_with": ["the phases into which the crystal would decompose, in its place", "N₂ gas at 1000 K and 1 bar", "solid AlN from the Materials Project", "solid Al₂O₃ from the Materials Project"], "adds_to_formation_energy_eV": 0.74}}, "ground_state": {"method": "r²SCAN", "program": "our DFT code", "energy_above_hull_meV_per_atom": 53, "magnetic_order": "none"}, "notes_on_the_results": {"notes": ["Aligned by the mean electrostatic potential, HSE06's valence-band top lies 0.82 eV below r²SCAN's, and its conduction-band bottom 0.07 eV above r²SCAN's, whose gap is 5.06 eV with the supercell's settings. Unless it is said below, a deep level stays put while those edges move, so its depth changes by that edge's shift.", "The formation energies and levels are from single points in our DFT code with r²SCAN, at the same k-point, on the structures that VASP relaxed: the perfect cell's and the defect's at charges of +1 and −1. The elements' energies are our DFT code's too, as the chemical potentials are. The structures, the spins, the orbitals that decide which states count, the trapped electron's binding and the band masses are VASP's. So are r²SCAN's own gap and band edges above.", "The level (+1/0) isn't settled: at a charge of 0, the search for a trapped electron found only one that has at most a quarter of its orbital on any one atom, and whose depth this method can't give. Such a carrier can still be a small polaron that one atom shares with its neighbours. By r²SCAN or r²SCAN+rVV10, with the self-interaction taken out, most that we examined had over two thirds of their orbital on seven atoms. It isn't known whether the defect can turn negative.", "At a charge of +1, it has 4 Al at 1.83 to 2.02 Å, where N had 4 Al at 1.80 to 1.92 Å.", "At a charge of −1 it or the atoms near it can rearrange, but the best such structure that was found misses being stable by 0.31 eV where it comes nearest: it has 3 Al at 1.83 to 1.91 Å, where N had 4 Al at 1.80 to 1.92 Å (of which 1 Al is now 2.63 Å away), and one Al atom has moved 0.8 Å away from the defect's site.", "These energies put the crystal 53 meV per atom above its competing phases of other formulas, so it is taken as level with them, which narrows the chemical potentials' range or fixes them.", "These further numbers aren't settled. At a charge of 0 the search for a trapped electron found one that is bound by 0.82 eV, but only 17% of it lies on its leading atom. The distortion that traps the electron costs 2.38 eV, so that its light would peak at 2.76 eV.", "These numbers aren't settled, and are only for information. With the Fermi level at the valence-band top, the formation energy came out at 1.78 eV or less at a charge of 0. A bound isn't a run's energy, but that of the next charge with a weakly bound carrier added.", "N₂ and O₂ are taken as no richer than at 1000 K and 1 bar, and all else is at 0 K. With the Fermi level less than 4.11 eV above the valence-band top its energy is below zero, so it would form until it had pushed the Fermi level back. No growth is in equilibrium with so unstable a crystal. Its own atoms' chemical potentials are on average 0.05 eV higher than those that are used, and one element's may be many times that, which would shift the formation energies, but not the levels.", "Only the nearest neighbours are listed, so longer bonds may be left out. HSE06 often makes so wide a gap too narrow, by a few tenths of an eV or, in the widest, by over 2 eV, so levels may lie further from one edge or both than is given, and one just inside the true gap may be missed. The edges' error also passes into the formation energies of charged states, and of those with a shallow or localised carrier."]}, "run_times": {"this_property": ["Our DFT code, r²SCAN single point (27 atoms, 36 k-points): 31 s on 4 vCPUs (Intel Xeon Platinum 8375C).", "Our DFT code, HSE06 single point with band energies (27 atoms, 24 k-points, bands at 1 k-point): 1.7 min on 16 vCPUs (AMD EPYC).", "Our DFT code, r²SCAN single point with band energies (27 atoms, 72 k-points, bands at 4 k-points): 13 s on 16 vCPUs (AMD EPYC).", "Our DFT code, r²SCAN DFPT Γ-point phonons, permittivity and Born charges with their ground state (27 atoms, 36 k-points, further k-points of its own for the field's response): 62 s on 16 vCPUs (AMD EPYC).", "pydefect, finite-size charge corrections, 13 runs: 2 to 3 s each on 4 vCPUs, summing to 27 s.", "Our DFT code, r²SCAN single point, 3 runs (108 atoms, 1 k-point): from 38 s to 45 s (charged cell) on 4 vCPUs (Intel Xeon), summing to 2.1 min.", "Its runs, timed or not, include those on the perfect crystal, and any on an element, but not those behind its hull of competing phases."]}}